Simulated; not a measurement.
{"formula": "Ba2MgAs2", "space_group": "Cmc2_1", "property": "point defect", "of": {"defect": "interstitial H"}, "method": {"name": "r²SCAN+rVV10 supercell at one k-point, searched from several starting structures in PBEsol, corrected for its size, and set against HSE06's band edges", "program": "VASP 6.6.1, with our DFT code for the band edges and the permittivity, and pydefect 0.10.1 for the correction", "known_error": "Hydrogen's levels were 0.07 eV from measured ones on average in eight semiconductors; formation energies were 0.5 eV off for Schottky and Frenkel pairs, nearly all in halides, and a like calculation of neutral oxygen vacancies was 0.8 eV off."}, "notes": ["Charges from +1 to −1 were calculated, in a supercell of 50 atoms whose images lie 12.1 Å apart. There, at one mean-value k-point, away from Γ, VASP relaxed twelve defect structures with PBEsol, and then, with r²SCAN+rVV10, the best at each charge that the defect held. A relaxation stops, often at its first step in the second functional, once it is predicted to gain under 4 meV more in the first or 8 meV in the second, and that gain is counted. One that runs out of steps may have up to 50 meV left. The size correction (after Kumagai and Oba) uses a static permittivity of 15.2 to 15.7 by axis.", "H₂ is taken as no richer than at 1000 K and 1 bar, and all else is at 0 K.", "Only its likeliest places were calculated, so a lower one may have been missed. Only the nearest neighbours are listed, so longer bonds may be left out.", "The remaining notes are on the crystal's structure and ground state.", "The gap in r²SCAN+rVV10 is typically 20 to 30% too narrow, by our tests."], "caution": "Some of these results are doubtful; see the notes after them.", "structure": {"cell": {"a": 4.58, "b": 17.3, "c": 8.138}, "sites": [["Ba", "4a", 0, 0.0422, 0], ["Ba", "4a", 0, 0.2037, 0.3275], ["Mg", "4a", 0, 0.4072, 0.1411], ["As", "4a", 0, 0.168, 0.7135], ["As", "4a", 0, 0.4437, 0.8031]], "relaxed_in": "r²SCAN+rVV10", "starting_structure": "a calculated one from the Open Quantum Materials Database"}, "values": {"host_band_gap_eV": 1.46, "stable_charges": [1, -1], "transition_levels": [{"charges": "+1/-1", "above_valence_band_eV": 0.72, "below_conduction_band_eV": 0.74}], "formation_energy_with_fermi_level_at_valence_band_top_eV": {"+1": 0.45, "-1": 1.89}, "formation_energy_with_fermi_level_in_mid_gap_eV": 1.16, "growth_for_these_energies": {"favours_the_defect": "most", "chemical_potentials_from_elements_at_0_K_eV": {"H": -0.71}, "in_equilibrium_with": ["H₂ gas at 1000 K and 1 bar"]}}, "ground_state": {"method": "r²SCAN+rVV10", "program": "our DFT code", "energy_above_hull_meV_per_atom": 0, "magnetic_order": "none"}, "notes_on_the_results": {"notes": ["Aligned by the mean electrostatic potential, HSE06's valence-band top lies 0.23 eV below r²SCAN+rVV10's, and its conduction-band bottom 0.12 eV above r²SCAN+rVV10's, whose gap is 1.11 eV with the supercell's settings. Unless it is said below, a deep level stays put while those edges move, so its depth changes by that edge's shift.", "The level (+1/−1) takes more than one electron at once (negative U), and there the charge 0 lies 0.60 eV higher with its hole self-trapped (and its self-interaction taken out).", "At a charge of +1, it has 1 As at 1.57 Å. At a charge of −1, it has 1 Mg at 1.96 Å and 3 Ba at 2.61 to 2.77 Å.", "These further numbers aren't settled. The distortion that traps the hole costs 0.33 eV, so that its light would peak at 1.01 eV.", "With the Fermi level at the valence-band top, the formation energy is 1.77 eV at a charge of 0. By these runs that charge is never stable.", "Another form of this crystal is 2 meV per atom lower, so this one may be unstable to a distortion that this supercell can't hold."]}, "run_times": {"this_property": ["Our DFT code, r²SCAN single point, 2 runs (10 atoms): 12 s (36 k-points) and 25 s (144 k-points) on 4 vCPUs (AMD EPYC).", "Our DFT code, r²SCAN single point with band energies, 2 runs (10 atoms, 36 k-points): 18 s (bands at 17 k-points) and 36 s (bands at 62 k-points) on 4 vCPUs (AMD EPYC).", "Our DFT code, HSE06 single point with band energies (10 atoms, 48 k-points, bands at 2 k-points): 2.8 min on 16 vCPUs (AMD EPYC).", "Our DFT code, r²SCAN single point with band energies (10 atoms, 80 k-points, bands at 4 k-points): 18 s on 4 vCPUs (AMD EPYC).", "Our DFT code, r²SCAN DFPT Γ-point phonons, permittivity and Born charges with their ground state (10 atoms, 80 k-points, further k-points of its own for the field's response): 79 s on 16 vCPUs (AMD EPYC).", "pydefect, finite-size charge corrections, 15 runs: 2 to 4 s each on 4 vCPUs, summing to 34 s.", "Its runs, timed or not, include those on the perfect crystal, and any on an element, but not those behind its hull of competing phases."]}}